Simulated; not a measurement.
{"formula": "TaNb5Rh2", "space_group": "P-4m2", "property": "optical response and colour of a metal", "method": {"name": "r²SCAN", "program": "dft", "known_error": "In our tests on 21 metals, its reflectance near 633 nm missed the measured one by 4 percentage points in the median, but by 19 to 28 in copper, TiN and AuAl₂, and in an earlier test by 38 in VN."}, "notes": ["The spectrum is that of independent particles, without local fields or spin–orbit coupling. The free electrons' damping isn't calculated, but taken as 0.1 eV. The transitions between bands are smeared by 0.1 eV, and their lifetimes, which would smooth peaks and dips, are left out.", "A reflectance is a flat surface's at normal incidence, and the colour is that of its mirror reflection in daylight. They and ε are means over polarisations. The film is free-standing and has that mean ε, and the sunlight is AM1.5G. The sphere is far smaller than the wavelength, and a value for a range is a mean over photon energy.", "The lowest plasmon is taken as the first energy at which ε₁ rises through zero with an ε₂ under 2, or under 5 if that zero is sharp. The strongest peak of energy loss can lie far higher. Over 8 eV ε₁ often grazes zero, so the plasmon can be many eV wide, and another zero could have counted. Its energy hasn't been tested against measurement."], "structure": {"cell": {"a": 5.136, "c": 5.168}, "sites": [["Ta", "1a", 0, 0, 0], ["Nb", "1d", 0, 0, 0.5], ["Nb", "4k", 0.2494, 0.5, 0.2495], ["Rh", "2g", 0, 0.5, 0.7521]], "relaxed_in": "r²SCAN", "starting_structure": "a calculated one from the Open Quantum Materials Database"}, "values": {"unscreened_plasma_energy_of_free_electrons_eV": 3.8, "least_unscreened_plasma_energy_over_polarisations_eV": 3.73, "polarisation_of_plasmon_and_onset": "none, as they are those of the mean ε", "lowest_plasmon_eV": 10.48, "interband_onset_eV": null, "reflectance_percent": {"450 nm": 65, "550 nm": 67, "633 nm": 65, "650 nm": 66}, "permittivity_at_633_nm": {"ε1": -5.4, "ε2": 37}, "interband_ε2": {"0.5 eV": 101, "0.75 eV": 80, "1 eV": 60, "1.25 eV": 54, "1.5 eV": 54, "2 eV": 36, "3 eV": 19, "5 eV": 13}, "plasmonic_quality_−ε1/ε2_at_633_nm": 0.15, "colour_CIELAB": {"L*": 85, "a*": -2, "b*": 0, "C*": 2}, "sunlight_absorbed_by_an_opaque_piece_percent": 33, "daylight_through_a_10_nm_film_percent": 11, "width_of_hyperbolic_range_eV": 0.0, "absorption_of_a_small_sphere_in_water_um2_per_um3": {"400 to 700 nm": 9.2, "700 to 1350 nm": 2.7}, "mean_interband_ε2_from_800_to_2500_nm": 67}, "ground_state": {"method": "r²SCAN", "program": "dft", "energy_above_hull_meV_per_atom": 0, "magnetic_order": "none"}, "notes_on_the_results": {"notes": ["The free electrons' plasma energy is 3.80 eV (3.8 across c and 3.7 along c). The mean ε₁ first rises through zero at 0.40 eV, but with an ε₂ of 128 that is too damped to count as a plasmon. The lowest zero that is sharp, or has little loss, is the plasmon at 10.48 eV.", "Up to 8 eV, the mean ε₂ of the transitions between bands has a local peak of 14 at 4.6 eV. It is already over 1 at 0.3 eV, the lowest energy that is looked at, so no onset is given. A clear window, in which it stays under 1 just above the plasmon, is looked for only where the plasmon lies under 5 eV.", "The absorption of a small sphere of it in water has no strong, clear peak between 0.5 and 5 eV, but rises to 42 μm² per μm³ by 5 eV. The sphere's plasmon needs ε₁ near −3.5 and a small ε₂.", "From 0.39 eV to 0.46 eV, ε₁ is negative for one polarisation and positive for another, and that is the widest of several such stretches. But to count as hyperbolic it has to be larger in size than ε₂ in both, and no such range is 0.05 eV wide. Within that stretch it comes nearest at 0.40 eV, where ε is −3.3 + 134i across c and 4.6 + 117i along c."]}, "run_times": {"this_property": ["r²SCAN single point with independent-particle optics (8 atoms, 432 k-points, 138 bands, k·p interpolation between the k-points): 61 s on 4 vCPUs (AMD EPYC)."]}}